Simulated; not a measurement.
{"formula": "Fr2NaLaCl6", "space_group": "Fm-3m", "property": "relaxed structure and formation energy", "method": {"name": "r²SCAN+rVV10", "program": "dft", "known_error": "On compounds with a large volume per atom in our tests, it missed measured formation enthalpies by 0.06 eV per atom and volumes by 1.7% on average."}, "notes": ["A learned potential took the relaxation's first steps, and DFT finished it. No distortion of lower symmetry was looked for, except any that an order of spins or orbitals brings, so the crystal may be unstable against one.", "The values with spin–orbit coupling rest on a further run, with no atom moved. All the others leave it out.", "The hull is built from a list of measured and predicted phases of these elements, in the same method. Most of those were relaxed by a learned potential and then loosely by DFT, which in a few left the potential's cell as it was.", "Our list of phases has no other structure of this formula, so none was compared.", "Nearly all the compounds of Fr from which the hull is built are copies of like elements' compounds, so a missing competing phase is likelier than usual.", "Francium has no stable isotope, so this crystal is radioactive.", "The gap of a halide in r²SCAN+rVV10 is typically 25 to 35% too narrow, by our tests."], "values": {"formation_energy_eV_per_atom": -2.513, "energy_above_hull_meV_per_atom": 0, "band_gap_eV": 5.36, "gap_is_direct": true, "least_direct_gap_eV": 5.36, "density_g_per_cm3": 4.16, "volume_Å3_per_atom": 32.76, "magnetic_order": "none", "formation_energy_with_spin_orbit_eV_per_atom": -2.513, "band_gap_with_spin_orbit_eV": 5.29, "least_direct_gap_with_spin_orbit_eV": 5.29, "dimensions_of_bonding": 3, "is_polar": false, "nearest_neighbours_Å": {"Na–Cl": 2.71, "La–Cl": 2.76, "Fr–Cl": 3.87}, "neighbours": {"Fr": "12 Cl at 3.87 Å [FrCl₁₂ cuboctahedron]", "Na": "6 Cl at 2.71 Å [NaCl₆ octahedron]", "La": "6 Cl at 2.76 Å [LaCl₆ octahedron]", "Cl": "1 Na at 2.71 Å, 1 La at 2.76 Å and 4 Fr at 3.87 Å"}, "lowest_mixture_of_other_formulas": [{"formula": "Fr2LaCl5", "space_group": "Pnma", "share_of_atoms": 0.8, "formation_energy_eV_per_atom": -2.603, "structure_is_by_analogy": true}, {"formula": "NaCl", "space_group": "Fm-3m", "share_of_atoms": 0.2, "formation_energy_eV_per_atom": -2.147, "structure_is_from": "the Materials Project"}], "energy_above_that_mixture_meV_per_atom": -2}, "structure": {"cell": {"a": 10.942}, "sites": [["Fr", "8c", 0.25, 0.25, 0.25], ["Na", "4a", 0, 0, 0], ["La", "4b", 0.5, 0.5, 0.5], ["Cl", "24e", 0.2477, 0, 0]], "relaxed_in": "r²SCAN+rVV10", "before_relaxation": {"source": "a guess, made by putting other elements into another crystal's structure, with its cell estimated from like compounds, by learned potentials and a fit to DFT's volumes", "space_group": "Fm-3m", "cell": {"a": 11.104}, "sites": [["Fr", "8c", 0.25, 0.25, 0.25], ["Na", "4a", 0, 0, 0], ["La", "4b", 0.5, 0.5, 0.5], ["Cl", "24e", 0.248, 0, 0]]}}, "notes_on_the_results": {"notes": ["Through its 6 Cl, Na shares corners with 6 La. Through its 6 Cl, La shares corners with 6 Na. That count leaves out Fr.", "The formation energy is relative to bcc Fr (a calculated form, as the solid has never been made), bcc Na, double hcp La and Cl₂ molecules.", "The relaxed crystal is itself among the listed phases, one built by analogy with a form of Cs₂NaLaCl₆.", "No moments survive from a start with parallel spins.", "The band gap is direct, at Γ."]}, "run_times": {"relaxation_and_ground_state": ["The learned potential PET-MAD, first guess at the structure, which DFT may not use (10 atoms): 10 s on 4 vCPUs (AMD EPYC).", "r²SCAN+rVV10 single point, 3 runs (10 atoms): from 12 s (3×3×3 k-mesh) to 25 s (3×3×3 k-mesh, spin-polarised) on 4 vCPUs (AMD EPYC), summing to 50 s.", "r²SCAN+rVV10 relaxation (10 atoms, 3×3×3 k-mesh, 4 steps): 38 s on 4 vCPUs (AMD EPYC).", "r²SCAN+rVV10 single point with band energies, 2 runs (10 atoms, 3×3×3 k-mesh): 12 s (bands at 2 k-points) and 17 s (bands at 20 k-points) on 4 vCPUs (AMD EPYC).", "r²SCAN+rVV10+SOC single point with band energies (10 atoms, 3×3×3 k-mesh, bands at 6 k-points): 22 s on 16 vCPUs (AMD EPYC).", "Together these used 14 vCPU-minutes."]}}